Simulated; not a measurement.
{"step": "AlH3Cl* + TaCl4* → TaHCl4* + AlH2Cl*", "face": "Al₃Ta(110)", "about": "Part of a network of reactions for the thermal atomic layer deposition of Al3Ta on itself. The slab was cut from the crystal at rev-vdW-DF2's lattice (a = 3.846, c = 8.550 Å), and is 8.1 Å thick, with its lowest 57% of atoms held and Al outermost. In rev-vdW-DF2 it had the lowest surface energy of 23 endings of 9 low-index faces that aren't polar, each in its smallest cell, at chemical potentials midway between those of the film's equilibria with its two neighbouring solids. In rev-vdW-DF2's tests of this slab with Cl, CO and an adatom, a finer k-mesh than the energies' moved an energy of adsorption by up to 0.01 eV (0.7%), a wider cell (where the site was the same) by 0.01 eV (0.6%), and more held layers by 0.04 eV (2.3%), where the percentages are of those energies' mean size.", "method": "Plane-wave PAW DFT in our DFT code. rev-vdW-DF2 made the structures and vibrations, from starts that learned potentials proposed, and r²SCAN+rVV10, optB88-vdW and RPBE are single points on those structures. optB88-vdW is close kin to rev-vdW-DF2, so their agreement shows little, and RPBE has no dispersion, so it binds large fragments too weakly. A star marks what is adsorbed. Each fragment is alone in its cell on a clean face, where a film that grows is crowded and rough. Energies are electronic, with no zero-point energy unless they say so. The slab is Al66Ta18, with its lowest 48 atoms held, in a cell of 1.40 nm² by 25 Å, with a dipole correction. Its k-mesh is 2×2 shifted for structures and 3×3 for energies, which are extrapolated from a Gaussian smearing of 0.2 eV. Each energy had a search for lower electronic states. rev-vdW-DF2's also tested for a magnet, and the other methods have spin only where it found one. Wavenumbers are with the slab held still, so by the reduced mass the stretch of a bond to one of its atoms is too low, by up to about half where that atom is much the lighter. Reactants and products are each at their lowest found, and apart, from runs that aren't among those timed here. Atoms count as bonded within 1.22 times the sum of their covalent radii plus 0.1 Å, and hollows of different stacking aren't told apart.", "search": "The learned potential PET-MAD began 18 scans and 40 guesses with the bonds half made, and refined the lowest, which it also tried at 24 other places. Another learned potential climbed from 32 copies of the lowest tops. DFT tried 3 of the lowest paths, and a lower one may exist. Moves between sites and conformers are taken to be faster than the step. One calculator jumped between all these structures, which is the likely cause of any warning on its trajectory's energy.", "known_errors": ["Against 15 barriers of small molecules on Ru, Rh, Ir and NiAl, derived from measurements (three are those of functionals that match molecular beams, one of them RPBE), the mean absolute error was 0.41 eV (46% of the mean size) in rev-vdW-DF2, 0.50 (55%) in r²SCAN+rVV10, 0.35 (39%) in optB88-vdW and 0.16 (18%) in RPBE. On average rev-vdW-DF2 put the 7 from the gas 0.56 eV (77%) too low, the 5 splittings on the surface 0.29 eV (31%) too low and the 3 recombinations 0.28 eV (22%) too high. In rev-vdW-DF2, 29 differences between them of over 0.2 eV (0.87 on average) were 58% off, and 86% had the right sign. So rev-vdW-DF2 missed our pass mark (0.2 eV and 25%, with differences under 50% off and 85% right in sign). RPBE met it. Trends between faces are barely tested. No measured case had a halogen, a precursor or a large ligand, or was on Mo or a silicide.", "In all 26 whole reactions that were checked against tabulated enthalpies (of metal halides, carbonyls and RuO₄), all four methods put the way from the gaseous precursor to the film too far uphill, by a mean 1.6 to 1.9 eV a molecule (47% to 57% of the mean size). Their spread doesn't show this error, and how it's shared among the steps is unknown.", "A random 162 steps were searched again on PET-MAD alone, about three times as hard and from another seed. In rev-vdW-DF2 its top was over 0.1 eV lower (about 14% of a typical barrier) in 24, and that much higher in 11. Only 10 of the lower ones were converged saddles that lead to the products, and those were at most 0.5 eV lower.", "As a test of the program alone, VASP made r²SCAN+rVV10 single points on the same structures for 1099 steps of smaller fragments without spin. Its barriers differed from our DFT code's by a mean 0.004 eV (0.6% of their mean size), and by at most 0.03."], "outcome": "The top is a saddle that was converged on DFT's forces, with a negative curvature along its mode. DFT relaxations from its two sides gave the structures before and after it. Those could stop at 0.05 eV/Å, so either may be a shelf and no true minimum.", "top_above_the_reactants_eV": {"rev-vdW-DF2": 0.93, "r²SCAN+rVV10": 1.04, "optB88-vdW": 0.91, "RPBE": 1.05, "range": "0.14 eV, 14% of their mean size (0.13 eV without RPBE)"}, "reaction_energy_eV": {"rev-vdW-DF2": 0.2, "r²SCAN+rVV10": 0.23, "optB88-vdW": 0.18, "RPBE": 0.05, "range": "0.18 eV, 109% of their mean size (0.05 eV without RPBE)", "signs": "agree"}, "rates": {"about": "By transition-state theory, at kT/h over the highest in free energy of the top and the two sides, with no tunnelling, diffusion or count of equivalent paths. Where two fragments meet, a constant is per site, and is to be multiplied by both coverages. The adsorbate's atoms vibrate harmonically on a rigid slab, with imaginary modes and those under 50 cm⁻¹ raised to that, which understates the entropy of what is loosely bound.", "°C": [200, 300, 400], "forward": {"rev-vdW-DF2_zero_point_change_to_the_top_eV": -0.02, "rev-vdW-DF2_prefactor_over_the_top_at_300_°C_per_s": "1.2e+13", "log10_rate_constant_per_s": {"rev-vdW-DF2": [3.4, 5.1, 6.3], "r²SCAN+rVV10": [2.2, 4.1, 5.5], "optB88-vdW": [3.5, 5.2, 6.4], "RPBE": [2.1, 4.0, 5.4], "range": [1.4, 1.2, 1.0], "range_without_RPBE": [1.3, 1.1, 0.9]}}, "backward": {"rev-vdW-DF2_zero_point_change_to_the_top_eV": -0.08, "rev-vdW-DF2_prefactor_over_the_top_at_300_°C_per_s": "3.4e+12", "log10_rate_constant_per_s": {"rev-vdW-DF2": [5.6, 6.8, 7.7], "r²SCAN+rVV10": [4.7, 6.1, 7.1], "optB88-vdW": [5.5, 6.8, 7.7], "RPBE": [2.6, 4.4, 5.7], "range": [3.0, 2.4, 2.0], "range_without_RPBE": [0.9, 0.7, 0.6]}}}, "in_rev-vdW-DF2": {"apart": {"AlH3Cl*": "Al to 4 Al and 1 Ta; Cl to 1 Al; H to 1 Al (×3)", "TaCl4*": "Ta to 4 Al and 1 Ta; Cl to 1 Al (×4)", "AlH2Cl*": "Al to 2 Al and 1 Ta; H to 1 Al (×2)", "TaHCl4*": "Ta to 4 Al and 1 Ta; Cl to 1 Al (×3); H to 1 Al"}, "along_the_path": {"before": {"eV_against_the_top_on_the_structures_mesh": -0.33, "parting_Al1–H3_Å": 1.76, "forming_H3–Ta6_Å": 3.57, "bonded": "Al to 4 Al and 1 Ta; Cl to 1 Al (×4); H to 1 Al (×3); Ta to 4 Al and 1 Ta"}, "top": {"eV_against_the_top_on_the_structures_mesh": 0.0, "parting_Al1–H3_Å": 2.56, "forming_H3–Ta6_Å": 2.74, "bonded": "Al to 4 Al and 1 Ta; Cl to 1 Al (×4); H to 1 Al (×3); Ta to 4 Al and 1 Ta"}, "after": {"eV_against_the_top_on_the_structures_mesh": -0.59, "parting_Al1–H3_Å": 3.33, "forming_H3–Ta6_Å": 1.83, "bonded": "Al to 4 Al and 1 Ta; H to 1 Al (×3); Ta to 4 Al and 1 Ta; Cl to 1 Al (×3)"}}, "at_the_top": {"bonds_to_the_slab_Å": {"Al1–Al(s)": [2.68, 2.72, 2.92, 2.95], "Al1–Ta(s)": [2.7], "Cl2–Al(s)": [2.65], "H3–Al(s)": [1.62], "H4–Al(s)": [1.77], "H5–Al(s)": [1.97], "Ta6–Ta(s)": [2.76], "Ta6–Al(s)": [3.03, 3.08, 3.1, 3.13], "Cl7–Al(s)": [2.29], "Cl9–Al(s)": [2.51], "Cl10–Al(s)": [2.4]}, "own_bonds_Å": {"Al1–Cl2": 2.25, "Al1–H4": 1.79, "Al1–H5": 1.71, "Ta6–Cl7": 2.59, "Ta6–Cl8": 2.35, "Ta6–Cl9": 2.45, "Ta6–Cl10": 2.47}, "bader_charge_e": -2.79, "bader_charges_e": {"Al1": 1.72, "Cl2": -0.84, "Ta6": 1.34, "Cl7": -0.74, "Cl8": -0.58, "Cl9": -0.69, "Cl10": -0.71}, "work_function_eV": {"clean": 4.01, "with_it": 4.59}, "d_band_centre_of_the_bonded_atoms_when_clean_eV": 0.47, "largest_move_of_a_slab_atom_Å": 0.18, "wavenumbers_cm-1": "375i 42 47 59 65 76 89 116 125 137 144 169 180 199 202 242 245 261 273 294 325 383 535 602 648 721 1130 1230 1389 1722", "structure_Å": "Al1 0.00 0.00 1.34; Cl2 1.60 -1.06 2.51; H3 1.75 1.85 1.59; H4 -1.14 -1.33 1.71; H5 -0.93 1.33 1.89; Ta6 2.84 4.36 1.67; Cl7 2.03 6.75 2.30; Cl8 0.77 4.01 2.74; Cl9 4.87 5.55 2.35; Cl10 4.20 2.46 2.46; Ta(s) 0.26 0.05 -1.35; Al(s) -1.15 2.13 0.11; Al(s) 1.65 -2.04 0.05; Al(s) 1.58 2.10 0.00; Al(s) -1.16 -2.07 0.10; Ta(s) 2.96 4.34 -1.09; Al(s) 4.39 2.15 0.09; Al(s) 1.54 6.58 0.06; Al(s) 4.43 6.48 0.06"}}, "doubts": ["Some of these results are doubtful; see the notes after them."], "notes_on_the_results": {"doubts": ["TaCl4* had the program's warning on its electronic state: unconfirmed state."]}, "run_times": ["a search for a fragment's poses with the learned potential PET-MAD (89 atoms): 196 s on 16 vCPUs (Intel Xeon).", "a search for a step's saddles with the learned potential PET-MAD (94 atoms): 1,388 s on 16 vCPUs (AMD EPYC).", "rev-vdW-DF2 search for a saddle and its ends in our DFT code, with the learned potential PET-MAD choosing the steps, 2 runs (94 atoms): 1,140 to 2,351 s each on 16 vCPUs (AMD EPYC, Intel Xeon).", "rev-vdW-DF2 relaxation of a slab in our DFT code (84 atoms): 35 s on 16 vCPUs (AMD EPYC).", "rev-vdW-DF2 single point on a slab in our DFT code, with a search for lower electronic states, 3 runs (84 to 94 atoms): 18 to 553 s each on 16 vCPUs (AMD EPYC, Intel Xeon).", "r²SCAN+rVV10 single point on a slab in our DFT code, with a search for lower electronic states, 2 runs (84 to 94 atoms): 126 to 578 s each on 16 vCPUs (AMD EPYC, Intel Xeon).", "optB88-vdW single point on a slab in our DFT code, with a search for lower electronic states, 2 runs (84 to 94 atoms): 29 to 111 s each on 16 vCPUs (AMD EPYC).", "RPBE single point on a slab in our DFT code, with a search for lower electronic states, 2 runs (84 to 94 atoms): 28 to 68 s each on 16 vCPUs (AMD EPYC).", "searches for saddles and their ends with a learned potential, and not DFT (94 atoms): 43 s on one shared H100.", "rev-vdW-DF2 force constants of an adsorbate by finite differences in our DFT code, 2 runs (94 atoms): 638 to 3,305 s each on 16 vCPUs (AMD EPYC, Intel Xeon)."]}